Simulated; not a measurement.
{"formula": "Mn2Sn3O8", "space_group": "C2/m", "property": "infrared spectrum", "method": {"name": "r²SCAN+U (U = 1.7 eV on Mn), from the harmonic vibrations at Γ and the Born charges, with those charges from Berry phases, and with the electronic permittivity in HSE06", "program": "dft", "known_error": "In our tests of r²SCAN on 200 measured infrared and Raman lines of 41 crystals, half of the frequencies were within 1.6% and nine in ten within 7%, soft ones worst, but no intensity was compared with a measurement; none of those tests was on a magnet."}, "notes": ["In our tests HSE06's electronic permittivity was 5% below the measured one in MnO, and 7 to 25% below PBEsol+U's in four oxides.", "By symmetry, the optical modes are 10Ag + 8Bg, seen in Raman spectra alone; and 7Au + 11Bu, seen in infrared spectra alone.", "Only a few kinds of bond are examined in naming a mode's motion, so it may also stretch others.", "The lines are at their harmonic, transverse frequencies. Stability away from Γ wasn't calculated. Intensities are areas, averaged over directions and for a mole of the formula as it's written. A relative one has the largest as 100, and is null where symmetry forbids the line. Brackets give the direction of the field that is absorbed. Only the main shares of the kinetic energy are given.", "The values leave out spin–orbit coupling.", "The remaining notes are on the crystal's structure and ground state.", "In our tests on oxides of divalent Mn or Ni, the gap in r²SCAN with a U was mostly too narrow, by up to 1.8 eV.", "r²SCAN+U can choose the wrong magnetic order, or give one to a crystal that really has none."], "caution": "Some of these results are doubtful; see the notes after them.", "structure": {"cell": {"a": 10.344, "b": 6.214, "c": 5.384, "beta": 102.25}, "sites": [["Mn", "4i", 0.2951, 0, 0.9089], ["Sn", "2a", 0, 0, 0], ["Sn", "4h", 0, 0.257, 0.5], ["O", "4i", 0.1016, 0, 0.3716], ["O", "4i", 0.3953, 0, 0.6162], ["O", "8j", 0.1187, 0.2252, 0.8676]], "relaxed_in": "r²SCAN+U (U = 1.7 eV on Mn)", "starting_structure": "a calculated one from the Alexandria database"}, "values": {"infrared_active_lines": 18, "strongest_line_cm-1": 451, "its_intensity_km_per_mol": 1374, "total_intensity_km_per_mol": 7842, "highest_polar_longitudinal_frequency_cm-1": 678, "lines": [{"frequency_cm-1": 117, "symmetry": "Bg", "relative_intensity": null, "raman_active": true, "kinetic_energy": "Sn 83%"}, {"frequency_cm-1": 135, "symmetry": "Ag", "relative_intensity": null, "raman_active": true, "kinetic_energy": "Mn 93%"}, {"frequency_cm-1": 138, "symmetry": "Bu (⊥ b)", "relative_intensity": 2, "raman_active": false, "kinetic_energy": "Sn 84%"}, {"frequency_cm-1": 141, "symmetry": "Au (∥ b)", "relative_intensity": 2, "raman_active": false, "kinetic_energy": "Mn 53%, Sn 40%"}, {"frequency_cm-1": 164, "symmetry": "Bu (⊥ b)", "relative_intensity": 16, "raman_active": false, "kinetic_energy": "Mn 70%, Sn 23%"}, {"frequency_cm-1": 169, "symmetry": "Bg", "relative_intensity": null, "raman_active": true, "kinetic_energy": "Sn 68%, Mn 20%"}, {"frequency_cm-1": 193, "symmetry": "Ag", "relative_intensity": null, "raman_active": true, "kinetic_energy": "Mn 83%"}, {"frequency_cm-1": 194, "symmetry": "Au (∥ b)", "relative_intensity": 3, "raman_active": false, "kinetic_energy": "Sn 71%, Mn 24%"}, {"frequency_cm-1": 212, "symmetry": "Bu (⊥ b)", "relative_intensity": 23, "raman_active": false, "kinetic_energy": "Mn 60%, O 21%, Sn 19%"}, {"frequency_cm-1": 224, "symmetry": "Bg", "relative_intensity": null, "raman_active": true, "kinetic_energy": "Mn 46%, Sn 31%, O 23%", "motion": "stretches Mn–O"}, {"frequency_cm-1": 236, "symmetry": "Ag", "relative_intensity": null, "raman_active": true, "kinetic_energy": "O 73%, Sn 16%"}, {"frequency_cm-1": 262, "symmetry": "Bg", "relative_intensity": null, "raman_active": true, "kinetic_energy": "O 70%, Mn 23%", "motion": "stretches Mn–O"}, {"frequency_cm-1": 282, "symmetry": "Bu (⊥ b)", "relative_intensity": 8, "raman_active": false, "kinetic_energy": "Sn 48%, O 43%"}, {"frequency_cm-1": 303, "symmetry": "Au (∥ b)", "relative_intensity": 39, "raman_active": false, "kinetic_energy": "O 94%", "motion": "stretches Mn–O"}, {"frequency_cm-1": 307, "symmetry": "Bu (⊥ b)", "relative_intensity": 28, "raman_active": false, "kinetic_energy": "O 49%, Sn 38%"}, {"frequency_cm-1": 312, "symmetry": "Ag", "relative_intensity": null, "raman_active": true, "kinetic_energy": "Sn 68%, O 20%"}, {"frequency_cm-1": 367, "symmetry": "Bu (⊥ b)", "relative_intensity": 49, "raman_active": false, "kinetic_energy": "O 76%, Sn 21%", "motion": "stretches Mn–O"}, {"frequency_cm-1": 374, "symmetry": "Ag", "relative_intensity": null, "raman_active": true, "kinetic_energy": "O 100%"}, {"frequency_cm-1": 391, "symmetry": "Bg", "relative_intensity": null, "raman_active": true, "kinetic_energy": "O 99%", "motion": "stretches Sn–O"}, {"frequency_cm-1": 406, "symmetry": "Au (∥ b)", "relative_intensity": 67, "raman_active": false, "kinetic_energy": "O 93%", "motion": "stretches Sn–O"}, {"frequency_cm-1": 412, "symmetry": "Bu (⊥ b)", "relative_intensity": 76, "raman_active": false, "kinetic_energy": "O 88%", "motion": "stretches Sn–O"}, {"frequency_cm-1": 418, "symmetry": "Bg", "relative_intensity": null, "raman_active": true, "kinetic_energy": "O 98%", "motion": "stretches Sn–O"}, {"frequency_cm-1": 451, "symmetry": "Au (∥ b)", "relative_intensity": 100, "raman_active": false, "kinetic_energy": "O 89%", "motion": "stretches Sn–O"}, {"frequency_cm-1": 460, "symmetry": "Ag", "relative_intensity": null, "raman_active": true, "kinetic_energy": "O 100%", "motion": "stretches Sn–O"}, {"frequency_cm-1": 465, "symmetry": "Bu (⊥ b)", "relative_intensity": 88, "raman_active": false, "kinetic_energy": "O 83%, Sn 16%", "motion": "stretches Sn–O"}, {"frequency_cm-1": 476, "symmetry": "Ag", "relative_intensity": null, "raman_active": true, "kinetic_energy": "O 92%", "motion": "stretches Sn–O"}, {"frequency_cm-1": 503, "symmetry": "Bg", "relative_intensity": null, "raman_active": true, "kinetic_energy": "O 95%", "motion": "stretches Sn–O"}, {"frequency_cm-1": 506, "symmetry": "Au (∥ b)", "relative_intensity": 0, "raman_active": false, "kinetic_energy": "O 92%", "motion": "stretches Sn–O"}, {"frequency_cm-1": 526, "symmetry": "Bu (⊥ b)", "relative_intensity": 7, "raman_active": false, "kinetic_energy": "O 95%", "motion": "stretches Sn–O"}, {"frequency_cm-1": 562, "symmetry": "Bu (⊥ b)", "relative_intensity": 32, "raman_active": false, "kinetic_energy": "O 89%", "motion": "stretches Sn–O and Mn–O"}, {"frequency_cm-1": 570, "symmetry": "Ag", "relative_intensity": null, "raman_active": true, "kinetic_energy": "O 98%", "motion": "stretches Sn–O"}, {"frequency_cm-1": 570, "symmetry": "Bg", "relative_intensity": null, "raman_active": true, "kinetic_energy": "O 96%", "motion": "stretches Sn–O"}, {"frequency_cm-1": 587, "symmetry": "Au (∥ b)", "relative_intensity": 4, "raman_active": false, "kinetic_energy": "O 98%", "motion": "stretches Sn–O"}, {"frequency_cm-1": 595, "symmetry": "Bu (⊥ b)", "relative_intensity": 29, "raman_active": false, "kinetic_energy": "O 96%", "motion": "stretches Sn–O"}, {"frequency_cm-1": 601, "symmetry": "Ag", "relative_intensity": null, "raman_active": true, "kinetic_energy": "O 99%", "motion": "stretches Sn–O"}, {"frequency_cm-1": 656, "symmetry": "Ag", "relative_intensity": null, "raman_active": true, "kinetic_energy": "O 97%", "motion": "stretches Sn–O and Mn–O"}]}, "ground_state": {"method": "r²SCAN+U", "program": "dft", "energy_above_hull_meV_per_atom": 57, "magnetic_order": "antiferromagnetic"}, "notes_on_the_results": {"notes": ["The second strongest line, at 465 cm⁻¹, is 88% as strong as the strongest, so a small error could make them change places.", "The Born charges, as means over directions and each element's atoms, are 2.40 for Mn, 3.76 for Sn and −2.01 for O. A line's dipole needn't follow from the mean Born charges, since their principal values run from 2.64 to 4.69 for Sn and from −2.40 to −1.24 for O."]}, "run_times": {"this_property": ["r²SCAN+U finite-difference Γ-point phonons with their ground state (26 atoms, 75 k-points, spin-polarised): 5.8 min on 16 vCPUs (AMD EPYC).", "r²SCAN+U single point with Berry-phase polarisation, 24 runs (26 atoms, 144 k-points, spin-polarised): 15 s to 2.1 min each on 16 vCPUs, summing to 20 min.", "HSE06 single point (26 atoms, 24 k-points, spin-polarised): 35 s on 16 vCPUs (AMD EPYC).", "HSE06 DFPT permittivity and Born charges with their ground state (26 atoms, 24 k-points, spin-polarised): 39 min on 32 vCPUs (AMD EPYC).", "Together these used 28 vCPU-hours."]}}